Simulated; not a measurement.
{"formula": "C10H18N2O8Zn", "space_group": "P2_1/c", "property": "orbital make-up of the electronic states", "method": {"name": "r²SCAN+rVV10, with Löwdin's projections of the states", "program": "our DFT code", "known_error": "In our tests on 61 crystals, our DFT code and VASP agreed within 0.05 eV on a centre and 1 point on a share nine times in ten, but another choice of orbitals often changes a share by 10 to 60% of itself, and typically moves a centre by 0.1 eV, or by 0.3 for an early metal's d and 0.7 for a metal's p."}, "notes": ["Our DFT code projects the states on free atoms' orbitals, made orthogonal by Löwdin's method, and our own script averages over energy, so counts and shares are approximate.", "A shell's centre is the mean energy of the middle 80% of its filled states, over all its element's atoms, and its marks are the means around their 10% and 90% points. Its count includes its share of the bonds, so a formally empty shell has one too.", "What a shell has below the lowest energy that is counted, as in the 2s bands of N, O and F, is left out, so its count can be short.", "In our tests against measurement (in arXiv:1505.05245 and arXiv:2007.11150), r²SCAN put the d states of Zn and Cd 1.6 to 3.2 eV too high.", "Energies are from the valence-band top, and states are counted down to −12 eV, or −17 for Zn 3d. A shell may have gaps between its marks, so its centre is a mean and needn't be a level. Weight in a distant band can pull a mark far out, and the centre too.", "The shares of the highest filled and the lowest empty state are means over any states that are degenerate with them. Those within 0.3 eV can differ, since a flatter band nearby can outweigh that state.", "The rest of the states lies in shells that aren't named, such as most elements' outer s, or in no orbital, as between the atoms. Most metals' empty p shells aren't projected on, so their neighbours' counts and shares take in part of that weight.", "The remaining notes are on the crystal's structure and ground state.", "The gap in r²SCAN+rVV10 is typically 20 to 30% too narrow, by our tests."], "caution": "The crystal's structure or ground state is in some doubt; see the notes after the results.", "values": {"filled_shells": {"N 2p": {"electrons_per_atom": 2.9, "centre_eV": -5.16, "lower_mark_eV": -8.4, "upper_mark_eV": -1.4}, "H 1s": {"electrons_per_atom": 0.6, "centre_eV": -6.29, "lower_mark_eV": -9.5, "upper_mark_eV": -3.2}, "Zn 3d": {"electrons_per_atom": 10.0, "centre_eV": -4.69, "lower_mark_eV": -6.3, "upper_mark_eV": -2.9}, "C 2p": {"electrons_per_atom": 2.6, "centre_eV": -6.12, "lower_mark_eV": -9.2, "upper_mark_eV": -3.3}, "O 2p": {"electrons_per_atom": 4.8, "centre_eV": -4.57, "lower_mark_eV": -8.4, "upper_mark_eV": -1.3}}, "shares_within_0.3_eV_of_the_valence_band_top_percent": {"O 2p": 69, "C 2p": 23, "Zn 3d": 2, "H 1s": 2, "the rest": 4}, "shares_within_0.3_eV_of_the_conduction_band_bottom_percent": {"C 2p": 66, "O 2p": 30, "the rest": 4}, "shares_of_the_highest_filled_state_percent": {"O 2p": 71, "C 2p": 22, "Zn 3d": 4, "H 1s": 1, "the rest": 3}, "shares_of_the_lowest_empty_state_percent": {"C 2p": 65, "O 2p": 29, "N 2p": 1, "the rest": 4}}, "structure": {"cell": {"a": 8.327, "b": 11.795, "c": 7.905, "beta": 114.98}, "sites": [["N", "4e", 0.4272, 0.2171, 0.0264], ["H", "4e", 0.1146, 0.7065, 0.5533], ["H", "4e", 0.1226, 0.6594, 0.745], ["H", "4e", 0.162, 0.2411, 0.9423], ["H", "4e", 0.3265, 0.1233, 0.4184], ["H", "4e", 0.3104, 0.6843, 0.2906], ["H", "4e", 0.374, 0.6289, 0.5176], ["H", "4e", 0.4514, 0.563, 0.364], ["H", "4e", 0.4686, 0.6216, 0.8747], ["H", "4e", 0.5286, 0.1601, 0.4082], ["Zn", "2a", 0, 0, 0], ["C", "4e", 0.0077, 0.0352, 0.3829], ["C", "4e", 0.0345, 0.5785, 0.9665], ["C", "4e", 0.2677, 0.1774, -0.0042], ["C", "4e", 0.418, 0.6437, 0.4075], ["C", "4e", 0.4541, 0.1646, 0.4932], ["O", "4e", 0.0183, 0.0802, 0.2449], ["O", "4e", 0.0773, 0.6731, 0.9265], ["O", "4e", 0.1451, 0.6391, 0.6349], ["O", "4e", 0.239, 0.0771, 0.0234]], "relaxed_in": "r²SCAN+rVV10", "starting_structure": "a measured one from the Crystallography Open Database"}, "ground_state": {"method": "r²SCAN+rVV10", "program": "our DFT code", "energy_above_hull_meV_per_atom": 180, "magnetic_order": "none"}, "notes_on_the_results": {"notes": ["The remaining notes are on the crystal's structure and ground state.", "The crystal's relaxation moved far from the starting structure.", "Its volume ends 5% smaller than in the measured structure from which it began. The calculation leaves out thermal and zero-point expansion."]}, "run_times": {"this_property": ["Our DFT code, r²SCAN+rVV10 single point with density of states (78 atoms, 48 k-points, 320-point k-mesh for the density of states): 2.8 min on 16 vCPUs (AMD EPYC)."]}}